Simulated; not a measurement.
{"formula": "MnPtAsO6", "space_group": "C2/c", "property": "orbital make-up of the electronic states", "method": {"name": "r²SCAN+U (U = 1.7 eV on Mn), with Löwdin's projections of the states", "program": "our DFT code", "known_error": "In our tests on eleven compounds of Cr to Ni, VASP's U, which acts on other orbitals than our DFT code's, gave the d states 1 to 9 points more of the valence edge, in one made the lowest empty state another band's, and moved the d states' centre up by up to 0.4 eV and the anion's p down by up to 0.6 in the five where those were compared, while another choice of orbitals often changes a share by 10 to 60% of itself."}, "notes": ["Our DFT code projects the states on free atoms' orbitals, made orthogonal by Löwdin's method, and our own script averages over energy, so counts and shares are approximate.", "A shell's centre is the mean energy of the middle 80% of its filled states, over all its element's atoms, and its marks are the means around their 10% and 90% points. Its count includes its share of the bonds, so a formally empty shell has one too.", "What a shell has below the lowest energy that is counted, as in the 2s bands of N, O and F, is left out, so its count can be short.", "Energies are from the Fermi level, and states are counted down to −12 eV, or −17 for As 4s. A shell may have gaps between its marks, so its centre is a mean and needn't be a level. Weight in a distant band can pull a mark far out, and the centre too.", "The U lowers the filled states of the shell that it acts on and raises the empty ones, so these figures depend on its size.", "Densities of states are of both spins, and are converged to about 5%, except beside narrow peaks and in dips. Those at the Fermi level are averaged over about 0.1 eV, so beside a steep edge they take in its tail.", "The rest of the states lies in shells that aren't named, such as most elements' outer s, or in no orbital, as between the atoms. Most metals' empty p shells aren't projected on, so their neighbours' counts and shares take in part of that weight.", "These states are calculated without spin–orbit coupling, which would split Pt 5d.", "The remaining notes are on the crystal's structure and ground state.", "r²SCAN+U can choose the wrong magnetic order, or give one to a crystal that really has none.", "With a U, an order of the d orbitals can distort a crystal far more than it really does."], "caution": "The crystal's structure or ground state is in some doubt; see the notes after the results.", "structure": {"cell": {"a": 5.048, "b": 8.452, "c": 8.714, "beta": 93.64}, "sites": [["Mn", "4a", 0, 0, 0], ["Pt", "4e", 0, 0.3307, 0.25], ["As", "4e", 0, 0.6634, 0.25], ["O", "8f", 0.139, 0.49, 0.6341], ["O", "8f", 0.1492, 0.1805, 0.6327], ["O", "8f", 0.1826, 0.1673, 0.1284]], "relaxed_in": "r²SCAN+U (U = 1.7 eV on Mn)", "starting_structure": "a calculated one from the Alexandria database"}, "values": {"filled_shells": {"Mn 3d": {"electrons_per_atom": 4.9, "centre_eV": -3.98, "lower_mark_eV": -6.3, "upper_mark_eV": -1.4}, "Pt 5d": {"electrons_per_atom": 7.6, "centre_eV": -4.11, "lower_mark_eV": -7.5, "upper_mark_eV": -0.7}, "As 4s": {"electrons_per_atom": 0.7, "centre_eV": -10.14, "lower_mark_eV": -10.8, "upper_mark_eV": -4.4}, "As 4p": {"electrons_per_atom": 1.1, "centre_eV": -6.68, "lower_mark_eV": -7.9, "upper_mark_eV": -3.4}, "O 2p": {"electrons_per_atom": 4.9, "centre_eV": -4.04, "lower_mark_eV": -7.5, "upper_mark_eV": -1.0}}, "states_at_the_fermi_level_per_eV_per_atom": 0.043, "mean_states_per_eV_per_atom_in_ranges_from_the_fermi_level": {"−1.5 to 0 eV": 0.51, "−0.3 to 0 eV": 0.29, "0 to 0.3 eV": 0.058, "0 to 1.5 eV": 0.074}, "shares_at_the_fermi_level_percent": {"O 2p": 61, "Pt 5d": 21, "Mn 3d": 14, "As 4p": 1, "the rest": 3}, "states_at_the_fermi_level_per_eV_per_atom_of_its_element": {"Mn 3d": 0.055, "Pt 5d": 0.08, "As 4s": 0.001, "As 4p": 0.003, "O 2p": 0.039}}, "ground_state": {"method": "r²SCAN+U", "program": "our DFT code", "energy_above_hull_meV_per_atom": 50, "magnetic_order": "ferromagnetic", "kind_of_order_is_decided_in_this_method": false}, "notes_on_the_results": {"notes": ["Within 1.5 eV of the Fermi level the density of states, per eV and atom and averaged over about 0.1 eV, is highest (0.68) at −0.50 eV. Within 1.5 eV of the Fermi level it is lowest (0.000) at the upper end of that range.", "The remaining notes are on the crystal's structure and ground state.", "The crystal's relaxation began in space group P-31c with 18 atoms in the primitive cell, and didn't keep that symmetry.", "The gap depends on the magnetic order: on the k-points of the final runs in r²SCAN+U, an order with opposed spins at +10.1 meV per Mn has a gap of about 0.3 eV, where the given order has none.", "The electrons with a U may settle in several states, and this is the lowest that a search found in this cell.", "The crystal comes out as a metal with its U, which suits insulators: a U favours moments, and an order of charges or orbitals that would open a gap can be missed."]}, "run_times": {"this_property": ["Our DFT code, r²SCAN+U single point with density of states (18 atoms, 256 k-points, 1,800-point k-mesh for the density of states, spin-polarised): 2.1 min on 16 vCPUs (AMD EPYC)."]}}